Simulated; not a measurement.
{"formula": "Na3AlAs2", "space_group": "Ibam", "property": "electronic permittivity and Born charges", "method": {"name": "HSE06 perturbation theory, with the ions held, on the structure from r²SCAN", "program": "dft", "known_error": "In our tests of HSE06 on 19 crystals without moments, the electronic permittivity was typically 2% from the measured one, and at worst 35% too low."}, "notes": ["Those differ slightly, which adds to the error of any difference between the runs, and can by itself fail a check.", "The indices and the reflectance, at normal incidence, hold well below the gap and above the vibrations, and the polarisability is by Clausius and Mossotti's relation. A single permittivity is a mean over directions, and the single index and the reflectance follow from the mean electronic permittivity. The principal indices are listed lowest first, and the birefringence is their spread.", "Tensors have x along a and y in the plane of a and b, and a Born tensor is that of the atom at its site's listed position, with a row for each direction of the field. An element's sites are numbered in the structure's order.", "The structure's stability wasn't tested in HSE06.", "The remaining notes are on the crystal's structure and ground state.", "The gap in r²SCAN is typically 20 to 30% too narrow, by our tests."], "values": {"electronic_permittivity": 6.43, "refractive_index": 2.54, "principal_refractive_indices": [2.448, 2.463, 2.691], "birefringence": 0.243, "reflectance_below_the_gap": 0.189, "electronic_polarisability_Å3_per_formula_unit": 22.2, "electronic_permittivity_tensor": [[6.07, 0, 0], [0, 5.99, 0], [0, 0, 7.24]], "born_charges_e": [{"site": "Na1", "mean": 0.86, "tensor": [[1.41, 0, 0], [0, 0.35, 0], [0, 0, 0.82]]}, {"site": "Na2", "mean": 1.2, "tensor": [[0.94, -0.35, 0], [-0.2, 1.44, 0], [0, 0, 1.23]]}, {"site": "Al", "mean": 1.87, "tensor": [[1.34, 0, 0], [0, 1.16, 0], [0, 0, 3.1]]}, {"site": "As", "mean": -2.57, "tensor": [[-2.31, -0.76, 0], [-0.72, -2.19, 0], [0, 0, -3.19]]}]}, "structure": {"cell": {"a": 6.903, "b": 13.597, "c": 6.158}, "sites": [["Na", "4a", 0, 0, 0.25], ["Na", "8j", 0.1899, 0.3114, 0], ["Al", "4b", 0.5, 0, 0.25], ["As", "8j", 0.2018, 0.6037, 0]], "relaxed_in": "r²SCAN", "starting_structure": "a calculated one from the Materials Project"}, "ground_state": {"method": "r²SCAN", "program": "dft", "energy_above_hull_meV_per_atom": 0, "magnetic_order": "none"}, "notes_on_the_results": {"notes": ["The field's first k-mesh was too coarse, so HSE06's response is from a finer one."]}, "run_times": {"this_property": ["HSE06 single point (12 atoms, 16 k-points): 7 s on 16 vCPUs (AMD EPYC).", "HSE06 DFPT permittivity and Born charges with their ground state (12 atoms, 16 k-points): 7.5 min on 16 vCPUs (AMD EPYC).", "r²SCAN DFPT permittivity and Born charges with their ground state (12 atoms, 16 k-points): 1.7 min on 4 vCPUs (AMD EPYC).", "r²SCAN DFPT permittivity and Born charges with their ground state (12 atoms, 48 k-points, 192-point k-mesh for the density and further k-points of its own for the field's response): 4.0 min on 4 vCPUs (Intel Xeon Platinum 8259CL).", "HSE06 DFPT permittivity and Born charges with their ground state (12 atoms, 75 k-points, further k-points of its own for the field's response): 2.9 min on 32 vCPUs (AMD EPYC).", "Together these used 4.0 vCPU-hours."]}}